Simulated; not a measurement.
{"formula": "SrIrCu2", "space_group": "R3m", "property": "electric field gradients and quadrupole couplings", "method": {"name": "r²SCAN", "program": "dft", "known_error": "These runs use's own PAW data, which differ from the ground state's."}, "notes": ["The gradients are for atoms at rest. Vzz is the tensor's principal value of largest size. A coupling is the size of eQVzz/h, for the isotope's tabulated quadrupole moment Q (Stone, IAEA, INDC(NDS)-0833, 2021). A site's number counts its element's sites in the structure's order.", "Spin–orbit coupling is left out, which can move the gradients at and beside Ir. In our tests it moved some heavy elements' by next to nothing, and Bi's in Bi₂Se₃ by over half.", "At Sr, Cu1 and Cu2, a coarser mesh of k-points may change the gradient by up to a quarter, or by 0.04 × 10²¹ V/m² where it is small."], "values": {"sites": {"Sr": {"Vzz_1e21_V_per_m2": -9.35, "asymmetry": 0.0, "isotope": "87Sr", "quadrupole_coupling_size_MHz": 69.0, "highest_NQR_line_MHz": 11.5}, "Ir": {"Vzz_1e21_V_per_m2": 21.0, "asymmetry": 0.0, "Vzz_axis": "along c", "isotope": "191Ir", "quadrupole_coupling_size_MHz": 414, "highest_NQR_line_MHz": 207}, "Cu1": {"Vzz_1e21_V_per_m2": 2.03, "asymmetry": 0.0, "isotope": "63Cu", "quadrupole_coupling_size_MHz": 10.8, "highest_NQR_line_MHz": 5.39}, "Cu2": {"Vzz_1e21_V_per_m2": 6.51, "asymmetry": 0.0, "isotope": "63Cu", "quadrupole_coupling_size_MHz": 34.6, "highest_NQR_line_MHz": 17.3}}}, "structure": {"cell": {"a": 4.268, "c": 15.598}, "sites": [["Sr", "3a", 0, 0, 0], ["Ir", "3a", 0, 0, 0.1876], ["Cu", "3a", 0, 0, 0.5095], ["Cu", "3a", 0, 0, 0.8173]], "relaxed_in": "r²SCAN", "starting_structure": "a calculated one from the Alexandria database"}, "ground_state": {"method": "r²SCAN", "program": "dft", "energy_above_hull_meV_per_atom": 89, "magnetic_order": "none"}, "notes_on_the_results": {"notes": ["By Löwdin's projections in the DFT code, Ir's d orbitals hold 8.37 electrons, and dxy + dx²−y² − (dxz + dyz)/2 − dz² is −0.24, with z along the axis of Vzz. These counts move charge from anions to cations, so they compare only between sites with like neighbours, and to about 0.03 electron. A positive imbalance makes Vzz more positive, but uneven p orbitals, which aren't counted, often outweigh it.", "The gradient at Ir is less sure than the known error says.", "The remaining notes are on the crystal's structure and ground state.", "Spin–orbit coupling takes the ground state's density of states at the Fermi level from 0.43 to 0.53 per eV per atom."]}, "run_times": {"this_property": ["r²SCAN single point with electric field gradients (4 atoms, 16,000 k-points): 4.5 min on 4 vCPUs (Intel Xeon).", "r²SCAN single point with electric field gradients on a coarser k-mesh as a check (4 atoms, 5,400 k-points): 2.0 min on 4 vCPUs (Intel Xeon).", "r²SCAN single point (4 atoms, 2,560 k-points): 44 s on 4 vCPUs (Intel Xeon).", "Together these used 29 vCPU-minutes."]}}